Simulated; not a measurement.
{"material": "Fm-3m TiC(100) on P-3m1 Sb₂Te(0001)", "family": "joints between two conductors", "design": {"substrate": "Sb2Te", "film": "TiC", "fit": 1}, "method": "One abrupt interface between two stoichiometric slabs in vacuum, at 0 K, with the film strained to the substrate. Indices are on the axes of each space group's standard setting. Each crystal was relaxed beforehand in r²SCAN+rVV10 in VASP. The learned potential PET-MAD ranked its faces and endings, and with D3 chose the arrangement, and but for magnetic metals and some other magnets set the film's thinning and inner displacements and each slab's far face, which DFT holds as they are. r²SCAN+rVV10 in our DFT code (PAW, 480 eV, dipole correction) relaxed up to 6 Å on each side of the interface, and the same atoms of each slab alone, for up to three pairs of endings. The values are those of the pair with the highest work of separation less the cost of its two cuts, which is the potential's less what the bare slabs gain in DFT.", "check_against_measurements": {"summary": "The works were compared with published values for 30 pairs. The 6 pairs of solid elements, whose values rest on estimated surface energies, were 0.27 J/m² off (root mean square), but the 24 of a metal on a carbide, nitride or boride, mostly measured as liquid drops and then raised by 28% (the median by which the solid metals' calculated surface energies exceed their liquids' measured surface tensions), were 1.3 J/m² too high on average, and their differences hardly beat predicting none (1.15 against 1.26 J/m²). The work functions of 41 faces, nearly all of elements, were 0.31 eV off, and 0.11 eV too low on average. Works between other compounds, and the distance, are unchecked. About a fifth of the library was added after this comparison: most of its magnets, ordered alloys and semimetals, every crystal of over 24 atoms, and those with Pr, Nd or a noble gas.", "properties": {"work of separation": {"bar": "missed, with an error in a change of 1.18 J/m², against a bar of 0.45 and 1.44 for predicting no change", "least_change_taken_as_resolved": "1.45 J/m²"}, "contact potential": {"bar": "missed, with an error in a change of 0.41 eV, against a bar of 0.30 and 0.82 for predicting no change", "least_change_taken_as_resolved": "0.45 eV"}}}, "warnings": ["Nothing tests how far the two crystals would react in time, or whether this interface could be grown. Other faces, endings or oxygen contents can give very different values."], "caution": "Some of these results are doubtful; see the notes after them.", "substrate": {"formula": "Sb2Te", "space_group": "P-3m1", "lattice_lengths_A": [4.316, 4.316, 17.768], "face": "(0001)", "cells_in_the_ending": 1, "outer_planes_before_relaxing": "Sb, Sb at 1.5 Å", "on_the_relaxed_bare_face": "each element's outermost atom lies at a depth of 0.0 Å for Sb and 7.9 Å for Te", "bare_work_function_eV": 4.35}, "film": {"formula": "TiC", "space_group": "Fm-3m", "lattice_lengths_A": [4.326, 4.326, 4.326], "face": "(100)", "cells_in_the_ending": 1, "outer_planes_before_relaxing": "TiC, TiC at 2.2 Å", "on_the_relaxed_bare_face": "each element's outermost atom lies at a depth of 0.0 Å for C and 0.1 Å for Ti", "note": "The lattice lengths are the unstrained crystal's, and the bare levels the strained film's.", "bare_work_function_eV": 4.64}, "fit": "5 cells of TiC(100) on 3 of Sb₂Te(0001), with [001] along [11-20], in 48.4 Å² and 87 atoms; the film is strained by +3.7% and −0.2% in the plane and −0.6% along its normal", "values": {"work_of_separation_J_per_m2": 0.61, "shortest_distance_across_A": 2.25, "contact_potential_eV": 0.29}, "standard_errors": {"contact_potential_eV": 0.07}, "definitions": {"work_of_separation_J_per_m2": "The energy to part the interface into two relaxed slabs, with the film still strained.", "shortest_distance_across_A": "The shortest distance between an atom of the substrate and one of the film.", "contact_potential_eV": "The film's work function less the substrate's, on the bare faces that join.", "standard_errors": "Rough allowances for tied endings, a field in a slab, charge in r²SCAN's bands or a semimetal's gap on the k-mesh. They aren't statistical, and leave out the method's own error."}, "search": ["the learned potential PET-MAD, with D3's dispersion, relaxed 32 placings of 2 pairs of endings, and has a work of separation of 0.91 J/m² for this one", "Sb₂Te ends, before relaxing and in one cell of its face, in Sb, Sb at 1.5 Å", "TiC ends, before relaxing and in one cell of its face, in TiC, TiC at 2.2 Å"], "other_endings": ["in the same DFT with Sb₂Te ending in Te, Sb at 1.7 Å, which ranks 0.16 J/m² behind: contact potential +0.24 eV and work of separation 0.44 J/m², with a bare work function of 4.40 eV for Sb₂Te and C–Te nearest across (its joined cell's furthest atom, of Te, moved 0.47 Å)"], "bonding": "shortest distance across 2.25 Å (C–Sb, the film's atom first); contacts within 1.17 times their covalent radii and 0.7 Å of both atoms' shortest: C–Sb 2.1 per nm² at 2.25 Å, Ti–Sb 4.1 per nm² at 2.86–2.91 Å", "structure": {"cell_A": [[4.316, 0.0, 0.0], [-2.158, 11.213, 0.0], [0.0, 0.0, 43.2]], "symbols": "Te Sb Te Sb Te Sb Sb Sb Sb Te Sb Te Sb Te Sb Sb Sb Sb Te Sb Te Sb Te Sb Sb Sb Sb Ti C Ti C Ti C Ti C Ti C Ti C Ti C Ti C Ti C Ti C Ti C Ti C Ti C Ti C Ti C Ti C Ti C Ti C Ti C Ti C Ti C Ti C Ti C Ti C Ti C Ti C Ti C Ti C Ti C Ti C", "substrate_atoms": 27, "positions_from_the_learned_potential_A": [[0.0, 2.49, 7.41], [2.16, 1.25, 9.09], [0.0, 0.0, 11.05], [0.0, 2.49, 12.97], [2.16, 1.25, 14.66], [0.0, 0.0, 17.21], [0.0, 2.49, 18.72], [2.16, 1.19, 20.99], [2.16, 11.1, 22.39], [2.16, 6.23, 7.41], [0.0, 4.99, 9.09], [2.16, 3.74, 11.05], [2.16, 6.23, 12.97], [0.0, 4.98, 14.66], [2.16, 3.74, 17.21], [2.16, 6.19, 18.78], [0.0, 5.05, 21.04], [2.16, 3.76, 22.73], [0.0, 9.97, 7.41], [2.16, 8.73, 9.09], [0.0, 7.48, 11.05], [0.0, 9.97, 12.97], [2.16, 8.72, 14.66], [0.0, 7.48, 17.21], [-0.0, 10.02, 18.73], [2.15, 8.71, 20.76], [-0.0, 7.6, 22.34], [-0.0, 10.48, 35.7], [2.16, 10.48, 35.79], [2.16, 10.48, 33.63], [-0.0, 10.48, 33.64], [-0.0, 10.48, 31.49], [2.16, 10.48, 31.5], [2.16, 10.48, 29.36], [-0.0, 10.48, 29.35], [-0.0, 10.47, 27.23], [2.16, 10.48, 27.21], [2.16, 10.46, 25.15], [-0.0, 10.47, 25.05], [2.16, 3.75, 35.7], [-0.0, 3.75, 35.79], [-0.0, 3.75, 33.63], [2.16, 3.75, 33.64], [2.16, 3.75, 31.49], [-0.0, 3.75, 31.5], [-0.0, 3.75, 29.35], [2.16, 3.75, 29.33], [2.16, 3.75, 27.24], [-0.0, 3.75, 27.17], [-0.0, 3.76, 25.14], [2.16, 3.76, 24.93], [-0.0, 1.51, 35.7], [2.16, 1.51, 35.79], [2.16, 1.51, 33.63], [-0.0, 1.51, 33.64], [-0.0, 1.51, 31.49], [2.16, 1.51, 31.5], [2.16, 1.51, 29.35], [-0.0, 1.51, 29.34], [-0.0, 1.5, 27.21], [2.16, 1.51, 27.18], [2.16, 1.44, 25.14], [-0.0, 1.52, 25.06], [2.16, 8.24, 35.7], [-0.0, 8.24, 35.79], [-0.0, 8.24, 33.63], [2.16, 8.24, 33.64], [2.16, 8.24, 31.49], [-0.0, 8.24, 31.5], [-0.0, 8.24, 29.36], [2.16, 8.24, 29.35], [2.16, 8.25, 27.23], [-0.0, 8.24, 27.21], [-0.0, 8.25, 25.14], [2.16, 8.24, 25.06], [-0.0, 5.99, 35.7], [2.16, 6.0, 35.79], [2.16, 6.0, 33.63], [-0.0, 5.99, 33.64], [-0.0, 6.0, 31.49], [2.16, 5.99, 31.5], [2.16, 6.0, 29.35], [-0.0, 5.99, 29.35], [-0.0, 6.01, 27.22], [2.16, 5.99, 27.19], [2.15, 6.07, 25.15], [-0.0, 5.98, 25.07]], "relaxed_positions_A": [[0.0, 2.49, 7.41], [2.16, 1.25, 9.09], [0.0, 0.0, 11.05], [0.0, 2.49, 12.97], [2.16, 1.25, 14.66], [0.0, 0.0, 17.21], [0.0, 2.49, 18.71], [2.15, 1.12, 21.01], [2.16, 11.03, 22.39], [2.16, 6.23, 7.41], [0.0, 4.99, 9.09], [2.16, 3.74, 11.05], [2.16, 6.23, 12.97], [0.0, 4.98, 14.66], [2.16, 3.74, 17.21], [2.16, 6.21, 18.75], [-0.0, 5.01, 21.16], [2.16, 3.67, 22.79], [0.0, 9.97, 7.41], [2.16, 8.73, 9.09], [0.0, 7.48, 11.05], [0.0, 9.97, 12.97], [2.16, 8.72, 14.66], [0.0, 7.48, 17.21], [-0.0, 9.99, 18.74], [2.16, 8.67, 20.77], [0.0, 7.58, 22.38], [-0.0, 10.5, 35.78], [2.16, 10.5, 35.87], [2.15, 10.5, 33.7], [-0.0, 10.5, 33.72], [-0.0, 10.5, 31.57], [2.16, 10.5, 31.58], [2.16, 10.51, 29.43], [-0.0, 10.51, 29.42], [-0.0, 10.49, 27.3], [2.16, 10.5, 27.28], [2.16, 10.5, 25.2], [-0.0, 10.51, 25.12], [2.16, 3.77, 35.78], [-0.0, 3.77, 35.87], [-0.0, 3.78, 33.7], [2.15, 3.77, 33.72], [2.16, 3.78, 31.57], [-0.0, 3.77, 31.58], [-0.0, 3.77, 29.43], [2.16, 3.77, 29.4], [2.16, 3.78, 27.32], [-0.0, 3.77, 27.25], [-0.0, 3.78, 25.22], [2.15, 3.8, 25.04], [-0.0, 1.53, 35.78], [2.16, 1.53, 35.87], [2.15, 1.53, 33.7], [-0.0, 1.53, 33.72], [-0.0, 1.53, 31.57], [2.16, 1.53, 31.58], [2.16, 1.52, 29.43], [-0.0, 1.53, 29.42], [-0.0, 1.53, 27.29], [2.16, 1.54, 27.26], [2.16, 1.49, 25.22], [-0.0, 1.54, 25.14], [2.16, 8.26, 35.78], [-0.0, 8.26, 35.87], [-0.0, 8.26, 33.7], [2.15, 8.26, 33.72], [2.16, 8.26, 31.57], [-0.0, 8.26, 31.58], [-0.0, 8.26, 29.43], [2.16, 8.26, 29.42], [2.16, 8.28, 27.31], [-0.0, 8.27, 27.28], [-0.0, 8.25, 25.2], [2.16, 8.25, 25.13], [-0.0, 6.02, 35.78], [2.16, 6.02, 35.87], [2.15, 6.02, 33.7], [-0.0, 6.02, 33.72], [-0.0, 6.02, 31.57], [2.16, 6.02, 31.58], [2.15, 6.02, 29.44], [-0.0, 6.02, 29.42], [-0.0, 6.03, 27.3], [2.16, 6.01, 27.27], [2.15, 6.06, 25.24], [-0.0, 6.02, 25.16]], "largest_force_eV_per_A": 0.032}, "notes_on_the_results": {"warnings": ["Sb₂Te has few states at its Fermi level, which its faces, strain or doping can therefore move, and it's calculated without spin–orbit coupling. On this k-mesh its slab shows a gap of 0.14 eV, within which that level is unsure, and the standard errors allow half of it."]}, "run_times": ["structure search with the learned potential PET-MAD and D3 (87 atoms): 86 s on 16 vCPUs (AMD EPYC).", "r²SCAN+rVV10 relaxation of a slab in our DFT code, 5 runs (27 to 87 atoms): 21 to 279 s each on 16 vCPUs (AMD EPYC, Intel Xeon).", "r²SCAN+rVV10 single point of a slab in our DFT code, 2 runs (87 atoms): 246 to 370 s each on 60 vCPUs (Intel Xeon).", "r²SCAN+rVV10 single point of a slab in our DFT code, 3 runs (27 to 60 atoms): 80 to 204 s each on 16 vCPUs (AMD EPYC, Intel Xeon)."]}